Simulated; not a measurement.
{"formula": "BAs", "space_group": "F-43m", "property": "spin–orbit splittings at the band edges", "method": {"name": "r²SCAN with spin–orbit coupling", "program": "dft", "known_error": "In our tests on 11 semiconductors with no atom heavier than tellurium, r²SCAN's split-off energies were typically 5% under the measured ones (in Carrier and Wei, arXiv:cond-mat/0403409), while its gaps are usually too narrow, and its spin splittings have had only one test against measurement (Sakano et al., arXiv:1205.3005)."}, "notes": ["The bands, and so the gap, were made self-consistent with spin–orbit coupling, with no atom moved.", "Coordinates of k are in the reciprocal axes of the conventional cell.", "The remaining notes are on the crystal's structure and ground state.", "The gap in r²SCAN is typically 20 to 30% too narrow, by our tests."], "values": {"r²SCAN_gap_without_the_coupling_eV": 1.38, "r²SCAN_gap_with_the_coupling_eV": 1.31, "valence_top_at": "Γ", "conduction_bottom_at": "near k = (0.79, 0, 0)", "valence_split_off_energy_eV": 0.21, "valence_spin_splitting_meV": 0, "conduction_spin_splitting_meV": 0}, "measured": ["The measured band gap is 1.82 eV, an indirect gap, at room temperature, by optical absorption, on a single crystal, taken here to be of the form with space group F-43m (Kang et al., arXiv:1911.11281, 2019).", "A measured gap includes the effects of vibrations and of spin–orbit coupling, which usually narrow it, and an optical one is lower again by the exciton's binding. Where the gap is indirect, a value that isn't said to be direct or indirect may be the lowest direct gap.", "Measured: band gap 1.82 eV (zincblende).", "Measured: band gap 1.82 eV (cubic (zinc blende), single crystal, 300 K, UV-visible absorption).", "Measured: band gap 1.83 eV (zincblende, single crystal, UV-Vis transmission)."], "structure": {"cell": {"a": 4.784}, "sites": [["B", "4a", 0, 0, 0], ["As", "4c", 0.25, 0.25, 0.25]], "relaxed_in": "r²SCAN", "starting_structure": "a measured one from the Crystallography Open Database"}, "ground_state": {"method": "r²SCAN", "program": "dft", "energy_above_hull_meV_per_atom": 19, "magnetic_order": "none"}, "notes_on_the_results": {"notes": ["Without the coupling, the valence edge at Γ is a threefold level. With it, the edge there is fourfold, counting spins, and a twofold level lies 214 meV lower, which is the split-off energy.", "Without the coupling, the conduction edge isn't a threefold level that lies clear of the other bands, so it gets no split-off energy.", "Spins at the valence edge: the band's two branches lie within 1 meV of each other. At Γ the level is fourfold, or nearly, so no one Rashba coefficient describes it.", "Spins at the conduction edge: the band's two branches lie within 1 meV of each other. The edge is a valley away from the k-points at which time reversal makes them meet, so it has no Rashba coefficient. Of such points the band comes nearest to the edge at X, 241 meV higher, near which its branches part by 2αk, with α of 0.10 eV Å across [1 0 0] and next to nothing along it."]}, "run_times": {"this_property": ["r²SCAN+SOC single point with band energies (2 atoms, 7×7×7 k-mesh, with a search for the band edges): 5 s on 4 vCPUs (Intel Xeon)."]}}